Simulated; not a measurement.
{"formula": "NiIrCuGa", "space_group": "F-43m", "property": "surface energy and work function", "of": {"face": "(1 1 0)", "termination": "NiIrCuGa, with NiIrCuGa at 2.07 Å beneath it as cut"}, "method": {"name": "r²SCAN on a slab", "program": "dft", "known_error": "In our r²SCAN tests, work functions were 0.2 eV too low on average and up to 0.7 (37 faces of 16 crystals), and five elements' mean surface energies within 21% of measurement; compounds' are untested."}, "notes": ["The slab has no spin, so any moment that Ni would take up at the face is left out.", "The surface stress is rough: in our test on one face of a metal, it went from 0.8 to 1.9 N/m with the mesh and the thickness.", "The cut breaks 16.6 Cu–Ga (2.92 Å), 16.6 Ni–Ir (2.92 Å), 8.3 Ir–Cu (2.53 Å), 8.3 Ir–Ga (2.53 Å), 8.3 Ni–Cu (2.53 Å) and 8.3 Ni–Ga (2.53 Å) bonds per nm², for the two new faces together.", "The slab is bare and stoichiometric. A learned potential (PET-OMat) chose its cut and starting positions, from which r²SCAN relaxed it. A reconstruction may have been missed, and no other thickness was tried.", "The values leave out spin–orbit coupling."], "structure": {"cell": {"a": 5.843}, "sites": [["Ni", "4a", 0, 0, 0], ["Ir", "4b", 0.5, 0.5, 0.5], ["Cu", "4c", 0.25, 0.25, 0.25], ["Ga", "4d", 0.75, 0.75, 0.75]], "relaxed_in": "r²SCAN", "starting_structure": "a calculated one from the Alexandria database", "slab": {"atoms": 28, "thickness_A": 14.5, "surface_cell": {"a": 4.13, "b": 5.84, "gamma": 90.0}}}, "values": {"surface_energy_J_per_m2": 1.91, "work_function_eV": 4.98, "tensile_surface_stress_averaged_over_directions_N_per_m": 3.6, "outer_atoms_move_out_from_slab_middle_A": {"Ni": -0.17, "Ir": -0.1, "Cu": 0.13, "Ga": 0.09}}, "ground_state": {"method": "r²SCAN", "program": "dft", "energy_above_hull_meV_per_atom": 26, "magnetic_order": "none"}, "run_times": {"this_property": ["The learned potential PET-OMat, first guess at the structure, which DFT may not use (4 atoms): 7 s on 4 vCPUs (AMD EPYC).", "The learned potential PET-OMat, screening and relaxations of candidate slabs, 3 runs (at most 112 atoms): from 25 s (1 face) to 1.9 min (7 faces) on 16 vCPUs, summing to 3.2 min.", "r²SCAN relaxation in a fixed cell, 5 runs (cell with vacuum): from 31 s (28 atoms, 63 k-points, 4 steps) to 1.9 min (40 atoms, 54 k-points, 5 steps) on 16 vCPUs, summing to 4.6 min.", "r²SCAN single point, 6 runs: from 19 s (20 atoms, 196 k-points, cell with vacuum) to 3.1 min (40 atoms, 100 k-points, cell with vacuum) on 16 vCPUs, summing to 7.8 min.", "r²SCAN single point, 4 runs: from 55 s (4 atoms, 3,920 k-points) to 3.1 min (4 atoms, 4,480 k-points) on 4 vCPUs, summing to 7.6 min.", "Together these used 4.7 vCPU-hours.", "These runs were for 5 cuts of its faces together."]}}